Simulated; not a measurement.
{"formula": "Mg2Au4ZnGe", "space_group": "R-3m", "property": "plasma frequency and Fermi velocity", "method": {"name": "r²SCAN", "program": "The DFT code and BoltzTraP2 26.3.1", "known_error": "In our tests on 28 metals, its plasma frequencies missed the measured ones by 13% in the median and were mostly too high, most of all in the magnets Fe and FeSn, at 1.7 and 2.6 times the measured."}, "notes": ["BoltzTraP2 interpolated the bands from 396 irreducible k-points. The sums over the Fermi surface are at 300 K, without spin–orbit coupling. The plasma frequency is Drude's, unscreened. All electrons are taken to have one mean free path λ, which isn't calculated. Correlations that make electrons heavier are left out."], "values": {"plasma_frequency_eV": 6.36, "rms_fermi_velocity_1e5_m_per_s": 9.77, "resistivity_times_mean_free_path_1e-16_ohm_m2": 12.6, "lowest_plasma_frequency_eV": 5.88, "highest_plasma_frequency_eV": 6.58, "resistivity_times_mean_free_path_along_best_axis_1e-16_ohm_m2": 11.9, "resistivity_times_mean_free_path_along_worst_axis_1e-16_ohm_m2": 14.3}, "structure": {"cell": {"a": 4.577, "c": 22.649}, "sites": [["Mg", "6c", 0, 0, 0.249], ["Au", "6c", 0, 0, 0.1207], ["Au", "6c", 0, 0, 0.37], ["Zn", "3a", 0, 0, 0], ["Ge", "3b", 0, 0, 0.5]], "relaxed_in": "r²SCAN", "starting_structure": "a calculated one from the Alexandria database"}, "ground_state": {"method": "r²SCAN", "program": "dft", "energy_above_hull_meV_per_atom": 85, "magnetic_order": "none"}, "notes_on_the_results": {"notes": ["The plasma frequency is 6.58 eV in the ab plane and 5.88 along c, with a root mean square of 6.36. On their own k-mesh, these sums have 0.28 states per eV and atom at the Fermi level.", "The resistivity times λ is 11.9 × 10⁻¹⁶ Ω m² in the ab plane and 14.3 along c, with a harmonic mean of 12.6."]}, "run_times": {"this_property": ["r²SCAN single point with band energies, 2 runs (8 atoms, 392 k-points): 16 s (bands at 58 k-points) and 24 s (bands at 144 k-points) on 4 vCPUs (Intel Xeon).", "r²SCAN single point with band energies, 3 runs (8 atoms, 392 k-points): from 12 s (bands at 396 k-points) to 17 s (bands at 320 k-points) on 16 vCPUs (AMD EPYC), summing to 43 s.", "BoltzTraP2, band interpolation and Boltzmann transport, 3 runs (8 atoms, 4 bands): from 10 s (58 irreducible k-points) to 13 s (396 irreducible k-points) on 4 vCPUs, summing to 36 s.", "Together these used 17 vCPU-minutes."]}}